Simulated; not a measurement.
{"title": "A matched pair for the selective deposition of Mo: MoCp₂H₂, with BuSH as the inhibitor, on TiN(100) and on SiO₂", "precursor": "MoCp₂H₂ [bis(cyclopentadienyl)dihydridomolybdenum]", "inhibitor": "BuSH [butanethiol]", "co-reactant": "H₂ [hydrogen]", "series": ["Selective deposition: each precursor, after BuSH [butanethiol], on two surfaces. The first is bare TiN(100), and the second is amorphous SiO₂ with 4.1 OH per nm²", "Selective deposition: MoCp₂H₂ [bis(cyclopentadienyl)dihydridomolybdenum], after each inhibitor, on two surfaces. The first is bare TiN(100), and the second is amorphous SiO₂ with 4.1 OH per nm²"], "method": "Plane-wave PAW DFT, on periodic slabs. Learned potentials quenched any glass and proposed the poses and paths, and r²SCAN+rVV10 refined the lowest, so it gives the structures, bond lengths and charges. The other functionals' energies are single points on those structures, with hybrids only where the slab has a gap. A lower pose or path may exist, and only a few sorts of first reaction were searched. On a layer those were up to three sorts at what is left of the surface, and one attack on the inhibitor.", "known_errors": "Such calculations failed our test of whether they predict a measured selectivity. A kinetic rule, which we fixed beforehand, turned their energies into a call of growth on one surface, on the other, or with no selectivity. It was right for 22 of 50 published cases (44%), where always saying “no selectivity” is right for 25. Of the 25 selective cases it got 6 and had 3 backwards, and it called 9 of the other 25 selective. Where all the functionals agreed it was right for 19 of 38. On 24 further cases it got 11, as does that same guess. This tests the slabs, the energies and that rule together, and says nothing of any one energy's accuracy. The simpler comparisons of rates that are given here weren't tested themselves, and neither they nor the methods' agreement should be read as a forecast of whether or where a film grows. Each surface is one small, ideal patch, which is taken to stay as it is. A rate is that of the most reactive site that was found, however scarce, so a face with few such sites can seem as reactive as one with many. Steps, grain boundaries, dirt, later reactions, the precursor's decomposition in the gas and the growth of nuclei are left out, so a ratio of first steps' rates isn't a film's selectivity. This method's transition states missed our check against measurements: r²SCAN+rVV10 put 18 of 19, mostly of small molecules on silicon and metals, lower against the gas than experiments do, and was off by 0.38 eV on average (76% of their mean size, or 3.7 decades in a rate at 250 °C), and rev-vdW-DF2 by 0.30 eV (59%). A second check judged r²SCAN+rVV10's mean errors by pass marks that we fixed beforehand. Its measurements are mostly of small molecules, and its desorptions mostly of weakly bound ones, near 200 K. The 55 free-energy barriers to desorption from metals were 22% off, mostly too high, which passes, but is no better than guessing one value for all (rev-vdW-DF2 was 30% off, mostly too low, and misses). Without Au and Ag r²SCAN+rVV10's error is 32%, which would miss. The 31 on bare oxides and graphite were 18% off, which passes (rev-vdW-DF2 was 29% off, and misses). The 20 prefactors of desorption were 1.5 decades off, mostly too high, which only just passes, but is no better than guessing one value for all. The 16 free-energy barriers to a first reaction on metals were 26% off, mostly too low, which misses (rev-vdW-DF2 was 26% off, mostly too low, and misses). The 14 free-energy barriers to a layer's decomposition on metals were 51% off, mostly too high, which misses, and is no better than guessing one value for all (rev-vdW-DF2 was 50% off, and misses). The worst was four times too high, in a perfect layer that left its fragments no free site, and 3 more layers gave no value. The 10 chances that a precursor reacts at a collision were 4.2 decades off, too high in 8, which misses, and is no better than guessing one value for all (rev-vdW-DF2 was 4.0 decades off, too high in 8, and misses). About half of those references are our estimates from the dose that saturates a face, whereas the calculation is for its best site. The 12 chances that H₂ or CH₄ reacts at a collision with a metal were 1.6 decades off, too high in 12, which passes (rev-vdW-DF2 was 1.0 decades off, too high in 10, and passes). The 43 full layers' densities were 27% off, which misses. On metals the outcome was right for 42 of 43 molecules that react on heating, and 18 of 27 that leave whole, which misses. Another 5 of its slowest cases hadn't ended. No rate was checked for a precursor of Mo, Ru or Hf, on a native oxide, or for any precursor on a layer. The SiO₂ slab isn't in its lowest form. The values here count from the slab as it was prepared, unless they say otherwise.", "definitions": "Energies are electronic ones, in eV, with no zero-point term. A binding energy, a top and a reaction energy count from the surface and the molecule apart, and are negative where they lie lower. A reaction's top is its highest saddle, or what stands in for one, and its products may lie higher still. Its barrier is that top above the whole molecule's bound state, as it's given. No barrier was searched between that state and the gas or a path's start, so the desorption barrier is taken as the binding's size. A reaction's values are those of the site where its path was followed, and its product may lie lower at another. A table of the fastest reaction's rates takes each method's own fastest at each temperature. But on a layer each reaction's way in from the gas was followed too, and gives the top where it's the harder step. A layer's loss counts from the intact layer, with any co-reactant apart. It's that of one of the better-held molecules, so a weaker one may go sooner, and the last ones later. A method that has no value for it is given r²SCAN+rVV10's in the fates. Those and the uptakes are a freshly dosed layer's, before any co-reactant. A star marks what is bound to the surface, and ·H a molecule or ligand that has taken up a hydrogen.", "rates": {"about": "Rates are by transition-state theory, from each named method's energies on r²SCAN+rVV10's structures, with a value for each temperature. The spread is the range of the methods' logarithms. rev-vdW-DF2 and optB88-vdW are close kin, so their agreement shows little. Gases are ideal, with their translation, rigid rotation, symmetry number and spin. Calculated vibrations are r²SCAN+rVV10's harmonic ones, of the whole molecule and of the surface's light atoms that it engages. A small imaginary one counts as real, and any under 50 cm⁻¹ is raised to that. Estimated vibrations come from a rule of ours, which turns a gas's rigid motions into soft vibrations and is fitted to calculated ones, so their prefactors are only typical ones. On 919 calculated states, most of them outside that fit, it misses the free energy's thermal part by 12% on average (about 13-fold in a rate at 280 °C), and by far more with bulky ligands, so it's shifted to match a like calculated state where there is one. For a bulky precursor that is bonded or reacting on an insulator's layer, that shift instead comes from fits of ours to how tightly its structure is held, made on about 4,000 calculated states. With each face left out in turn, they miss those states' thermal part by 5% on average (about threefold in a rate at 250 °C). They're less sure in the most crowded states, and at a top that is no saddle. On a conductor's layer the same fits are used, and are less sure, since they were made on insulators. They're corrected there by half of their mean miss on the clean face, for that precursor or else for others. Every site is taken to cover 0.2 nm², to match the calculated one, to ignore its neighbours and to trap each molecule that strikes it while it's empty. Desorption follows from that by detailed balance. “At once” marks a constant over kT/h, about 10¹³ s⁻¹, where this theory fails and no spread is given. A reaction's rate is how fast an unreacted site is converted for good, if that were its only reaction. A product can fall back until its by-product leaves, or until a further step uses it up, which is assumed to take a second. Only the time that a site spends unreacted is counted, so a rate can exceed that step's. A layer's group that leaves as a molecule counts as lost only once it's in the gas. An H atom that splits off an arriving molecule on a metal is assumed not to return. The rate includes the wait for a molecule, so it can't exceed the collisions, and methods that all reach that limit may still differ on the barrier. Tunnelling, other conformers and a weakly bound molecule's free gliding are left out, so the spread isn't the whole error. These are single steps on an ideal face, and not rates of growth.", "celsius": [150, 250, 350], "pressures_Pa": {"precursor": 10, "inhibitor": 100, "co-reactant": 100}}, "surfaces": {"TiN(100)": {"is": "bare TiN(100)", "work_function_eV": {"r²SCAN+rVV10": 2.79}}, "SiO₂": {"is": "amorphous SiO₂ with 4.1 OH per nm²", "note": "This is one patch of 1.5 nm² of one glass, whose sites differ from each other and from other patches'. It has strained small rings, and hollows about 5 Å deep.", "slab's_band_edges_from_the_vacuum_eV": {"r²SCAN+rVV10": {"highest_filled": -8.15, "lowest_empty": -1.93}, "HSE06-D3(BJ)": {"highest_filled": -9.09, "lowest_empty": -1.75}}}}, "precursor_on_the_clean_surfaces": {"TiN(100)": {"cell": "1.16 nm², 104 atoms before the gas, 3×3 k-points and 510 eV", "doubts": ["Some of these results are doubtful; see the notes after them."], "whole_molecule": {"held_by": "1 bond between its Mo and the face's N, 1 bond between its C and the face's Ti and 2 bonds between its H and the face's Ti", "shortest_distances_Å": {"its Mo to the face's N": 2.15, "its C to the face's Ti": 2.34, "its H to the face's Ti": 1.98}, "its_most_stretched_bond": "Mo–C, by 103%", "bader_charge_of_the_bound_molecule_e": -0.88, "binding_energy_eV": {"r²SCAN+rVV10": -2.17, "rev-vdW-DF2": -1.79, "optB88-vdW": -2.03, "spread": "0.38 eV (18%)"}, "vibrations": "calculated"}, "fastest_reaction_by_r²SCAN+rVV10_at_250_C": {"equation": "MoCp₂H₂ → MoH₂(C₅H₅)* + C₅H₅*", "doubts": ["Some of these results are doubtful; see the notes after them."], "sort": "scission of its Mo–C₅H₅ bond", "lengths_at_its_top_Å": {"Mo–C, parting": 5.2}, "bader_charge_of_the_gas's_atoms_at_its_end_e": -0.97, "reaction_energy_eV": {"r²SCAN+rVV10": -2.32, "rev-vdW-DF2": -1.91, "optB88-vdW": -2.2, "spread": "0.41 eV (18%)"}, "vibrations": "calculated", "log10_prefactor_per_second_at_250_C": 13.2, "notes_on_the_results": {"doubts": ["By r²SCAN+rVV10 at 250 °C its product mostly falls back, so its rate rests on the assumed further step, and would be higher if that is quicker.", "One of its bonds parts where no saddle was located, so its saddle is that of another stage.", "On its path the molecule comes near its periodic image, so the values include that contact."]}}, "other_reactions": [{"equation": "MoCp₂H₂ → C₁₀H₁₁Mo* + H*, by C–H scission, with the H going to the face's N", "doubts": ["Some of these results are doubtful; see the notes after them."], "r²SCAN+rVV10": {"reaction_energy_eV": -1.12}, "notes_on_the_results": {"doubts": ["At 250 °C its product mostly falls back.", "On its path the molecule comes near its periodic image, so the values include that contact."]}}], "notes_on_the_results": {"doubts": ["The bound molecule comes within 2.2 Å of its periodic image, so its energy includes that contact.", "The bound molecule has a bond far longer than in the gas (Mo–C, by 103%), so it's only loosely called whole. Its binding, and the barriers that count from it, are those of a molecule that has already opened or partly come apart."]}}, "SiO₂": {"cell": "1.45 nm², 101 atoms before the gas, 1×1 k-points and 540 eV", "whole_molecule": {"held_by": "3 dihydrogen bonds between its H and the face's H", "shortest_distances_Å": {"its H to the face's H": 1.71}, "bader_charge_of_the_bound_molecule_e": 0.11, "binding_energy_eV": {"r²SCAN+rVV10": -1.25, "rev-vdW-DF2": -1.16, "optB88-vdW": -1.42, "HSE06-D3(BJ)": -1.36, "ωB97M-V": -1.31, "spread": "0.26 eV (21%)"}, "vibrations": "calculated", "desorption": {"log10_prefactor_per_second_at_250_C": 17.3, "log10_rate_constant_per_second": {"r²SCAN+rVV10": [3.9, 6.5, 8.2], "rev-vdW-DF2": [5.0, 7.4, 9.0], "optB88-vdW": [1.9, 4.9, 6.9], "HSE06-D3(BJ)": [2.5, 7.3], "ωB97M-V": [3.2, 5.9, 7.7]}}}, "fastest_reaction_by_r²SCAN+rVV10_at_250_C": {"equation": "O–H* + MoCp₂H₂ → O–MoH(C₅H₅)₂* + H₂", "doubts": ["Some of these results are doubtful; see the notes after them."], "sort": "exchange of its H with the face's O–H", "lengths_at_its_top_Å": {"O–H, parting": 2.14, "Mo–H, parting": 2.48, "H–H, forming": 0.76, "Mo–O, forming": 2.92}, "reaction_energy_with_the_by_product_in_the_gas_eV": {"r²SCAN+rVV10": -0.87, "rev-vdW-DF2": -0.86, "optB88-vdW": -1.23, "HSE06-D3(BJ)": -0.81, "ωB97M-V": -0.92, "spread": "0.42 eV (48%)"}, "desorption_barrier_of_the_by_product_eV": {"r²SCAN+rVV10": 0.06, "rev-vdW-DF2": 0.06, "optB88-vdW": 0.08, "HSE06-D3(BJ)": 0.08, "ωB97M-V": 0.08, "spread": "0.02 eV"}, "vibrations": "calculated", "log10_prefactor_per_second_at_250_C": 13.0, "notes_on_the_results": {"doubts": ["Bonds changed as its surface was relaxed, so that may differ from its description."]}}, "other_reactions": [{"equation": "O–H* + MoCp₂H₂ → O–MoH₂(C₅H₅)* + CpH", "r²SCAN+rVV10": {"reaction_energy_with_the_by_product_in_the_gas_eV": 1.22}}]}}, "inhibitor_on_the_clean_surfaces": {"TiN(100)": {"cell": "1.16 nm², 104 atoms before the gas, 3×3 k-points and 510 eV", "whole_molecule": {"held_by": "1 bond between its S and the face's Ti", "shortest_distances_Å": {"its S to the face's Ti": 2.68}, "bader_charge_of_the_bound_molecule_e": -0.04, "binding_energy_eV": {"r²SCAN+rVV10": -1.06, "rev-vdW-DF2": -0.93, "optB88-vdW": -1.07, "spread": "0.14 eV (13%)"}, "vibrations": "calculated", "desorption": {"log10_prefactor_per_second_at_250_C": 17.6, "log10_rate_constant_per_second": {"r²SCAN+rVV10": [6.0, 8.3, 9.8], "rev-vdW-DF2": [7.6, 9.6, 10.8], "optB88-vdW": [5.9, 8.2, 9.7], "spread": [1.7, 1.4, 1.1]}}}, "fastest_reaction_by_r²SCAN+rVV10_at_250_C": {"equation": "BuSH → SBu* + H*, by S–H scission, with the H going to the face's N", "doubts": ["Some of these results are doubtful; see the notes after them."], "sort": "scission of its S–H bond at the face's N", "lengths_at_its_top_Å": {"S–H, parting": 1.55, "H–N, forming": 1.45}, "bader_charge_of_the_gas's_atoms_at_its_end_e": -0.27, "vibrations": "calculated and estimated", "log10_prefactor_per_second_at_250_C": 13.4, "notes_on_the_results": {"doubts": ["By r²SCAN+rVV10 at 250 °C its H could return within a second, so its rate holds only if that H is carried off."]}}, "other_reactions": [{"equation": "BuSH → SBu* + H*, by S–H scission, on the face's metal atoms"}, {"equation": "BuSH → SH* + C₄H₉*"}]}, "SiO₂": {"cell": "1.45 nm², 101 atoms before the gas, 1×1 k-points and 540 eV", "whole_molecule": {"held_by": "2 hydrogen bonds between its S and the face's H", "shortest_distances_Å": {"its S to the face's H": 2.17}, "bader_charge_of_the_bound_molecule_e": 0.09, "binding_energy_eV": {"r²SCAN+rVV10": -0.94, "rev-vdW-DF2": -0.9, "optB88-vdW": -1.14, "HSE06-D3(BJ)": -1.03, "ωB97M-V": -0.94, "spread": "0.24 eV (26%)"}, "vibrations": "calculated", "desorption": {"log10_prefactor_per_second_at_250_C": 17.4, "log10_rate_constant_per_second": {"r²SCAN+rVV10": [7.6, 9.5, 10.8], "rev-vdW-DF2": [8.1, 9.9, 11.1], "optB88-vdW": [5.2, 7.5, 9.1], "HSE06-D3(BJ)": [6.5, 8.6, 10.0], "ωB97M-V": [7.6, 9.5, 10.8], "spread": [2.9, 2.4, 2.0]}}}, "fastest_reaction_by_r²SCAN+rVV10_at_250_C": {"equation": "OH* + BuSH → SBu* + H₂O", "sort": "condensation of its S–H with the face's O–H group", "lengths_at_its_top_Å": {"S–H, parting": 1.68, "Si–O, parting": 1.74, "H–O, forming": 1.16, "Si–S, forming": 2.47}, "desorption_barrier_of_the_by_product_eV": {"r²SCAN+rVV10": 0.2, "rev-vdW-DF2": 0.06, "optB88-vdW": 0.13, "HSE06-D3(BJ)": 0.06, "ωB97M-V": 0.17, "spread": "0.14 eV (70%)"}, "vibrations": "calculated", "log10_prefactor_per_second_at_250_C": 11.9}, "other_reactions": [{"equation": "BuSH → SBu* + H*, by S–H scission, opening one of the face's Si–O bonds", "notes_on_the_results": {"doubts": ["At 250 °C its product mostly falls back.", "A path with a saddle 0.12 eV lower was passed over, for its poorer product or its other stages."]}}]}}, "inhibitor_layers": {"TiN(100)": {"form": "a layer of C₄H₉S from BuSH, held by S–Ti bonds (BuSH → C₄H₉S* + ½ H₂)", "doubts": ["Some of these results are doubtful; see the notes after them."], "molecules_in_the_cell": 10, "molecules_per_nm2": 5.6, "height_Å": 7.6, "bonds_to_the_face": {"S–Ti": {"for_each_molecule": 1.8, "mean_Å": 2.59}}, "share_of_the_face_hidden_from_above": 1.0, "widest_opening_from_above_Å": 0.1, "widest_opening_with_one_missing_Å": 0.3, "energy_of_adding_the_first_eV": {"r²SCAN+rVV10": -1.57, "rev-vdW-DF2": -1.33, "optB88-vdW": -1.49, "spread": "0.24 eV (15%)"}, "loss_by_heat": {"equation": "C₄H₉S* → C₄H₉* + S*", "doubts": ["Like thiolates on this face pass their alkyl to a neighbour's S, over far lower tops. No such path was calculated here, so the layer may go sooner than this.", "Some of these results are doubtful; see the notes after them."], "reaction_energy_eV": {"r²SCAN+rVV10": 2.25, "rev-vdW-DF2": 2.47, "optB88-vdW": 2.38, "spread": "0.22 eV (10%)"}, "vibrations": "calculated and estimated", "notes_on_the_results": {"doubts": ["By r²SCAN+rVV10 at 250 °C its product mostly falls back, so its rate of crossing is an upper limit on its decomposing by this path.", "A stretch of its way has no located saddle, and a higher one may lie there.", "In C₄H₉S* → C₄H₉* + S* nothing was followed to the gas. Its products lie where the path ended, which may be far above their lowest places. So the molecule may decompose nearly as fast as it crosses that top.", "The layer is crowded, in that its weakest molecule gains up to 0.6 eV less than a lone one in r²SCAN+rVV10. Any one molecule's loss can relieve that, so a fast loss may only thin the layer."]}}, "loss_by_H₂": {"equation": "C₄H₉S* + H₂ → BuSH + H* (one of its paths)", "doubts": ["Some of these results are doubtful; see the notes after them."], "vibrations": "calculated", "notes_on_the_results": {"doubts": ["A stretch of its way has no located saddle, and a higher one may lie there.", "This is of H₂'s binding. No bound state of the whole molecule was found.", "The layer is crowded, in that its weakest molecule gains up to 0.6 eV less than a lone one in r²SCAN+rVV10. Any one molecule's loss can relieve that, so a fast loss may only thin the layer."]}}, "notes_on_the_results": {"doubts": ["The program warned of the cell with 8 molecules (density in vacuum).", "The program warned of the cell with 10 molecules (density in vacuum).", "The program warned of the cell with 11 molecules (density in vacuum)."]}}, "SiO₂": {"form": "a layer of C₄H₉S from BuSH, held by S–Si bonds, in place of some of the face's OH (BuSH + OH* → C₄H₉S* + H₂O)", "molecules_in_the_cell": 5, "molecules_per_nm2": 3.4, "height_Å": 3.5, "bonds_to_the_face": {"S–Si": {"for_each_molecule": 1.0, "mean_Å": 2.11}}, "share_of_the_face_hidden_from_above": 0.94, "widest_opening_from_above_Å": 1.6, "widest_opening_with_one_missing_Å": 2.4, "face's_protons_left_in_the_cell": {"O–H": 1}, "energy_of_adding_the_first_eV": {"r²SCAN+rVV10": 0.24, "rev-vdW-DF2": 0.19, "optB88-vdW": 0.06, "HSE06-D3(BJ)": 0.06, "ωB97M-V": 0.2, "spread": "0.18 eV (75%)"}, "notes_on_the_results": {"doubts": ["By r²SCAN+rVV10 this form wouldn't be taken up in 100 s at 100 Pa and then stay for a second, between 100 and 300 °C, so the layer may not form.", "At 200 °C, with the inhibitor at 100 Pa and what it gives off at 0.1 Pa, this layer's free energy is about 1.7 eV a cell above that of the clean face, by r²SCAN+rVV10 and a lone molecule's thermal terms. So it would fill only with more of the inhibitor, or less of that gas."]}}}, "precursor_on_a_full_layer": {"TiN(100)": {"not_searched": ["The clean face's reaction MoCp₂H₂ → C₁₀H₁₁Mo* + H*, by C–H scission, with the H going to the face's N wasn't searched here."], "whole_molecule": {"held_by": "no bond or hydrogen bond, going by distances", "shortest_distances_Å": {"its H to an inhibitor's H": 2.16}, "height_of_its_Mo_above_the_undisturbed_layer's_highest_heavy_atom_Å": 4.0, "bader_charge_of_the_bound_molecule_e": 0.02, "binding_energy_eV": {"r²SCAN+rVV10": -0.39, "rev-vdW-DF2": -0.35, "optB88-vdW": -0.53, "spread": "0.18 eV (46%)"}, "vibrations": "estimated", "desorption": {"log10_rate_constant_per_second": {"r²SCAN+rVV10": ["at once", "at once", "at once"], "rev-vdW-DF2": ["at once", "at once", "at once"], "optB88-vdW": [12.0, 13.0, "at once"]}}}, "notes_on_the_results": {"doubts": ["The search met a form of the layer that lies 0.61 eV below the one that it was given, and its energies count from that."]}}, "SiO₂": "It wasn't calculated, since this layer isn't shown to stay at any of these temperatures, by any of the methods."}, "precursor_on_a_layer_with_one_molecule_missing": {"SiO₂": "It wasn't calculated, since this layer isn't shown to stay at any of these temperatures, by any of the methods."}, "comparison": {"about": "These are calculated steps on ideal slabs, and no forecast of whether or where a film grows, even where the methods agree. A rule that we built on such steps called 22 of 50 published cases of selective deposition rightly (44%), where always saying “no selectivity” gets 25. What follows comes from the same states as the rates above. The precursor's uptake is how often an empty site gains it for at least a second. Where the bound molecule stays that long, every collision is assumed to count, less any that a calculated saddle before that state turns back. Otherwise it's the collisions times the chance of its likeliest reaction that leaves its central atom there. It has a range where a product can fall back or carry that atom off, or where the whole molecule, if it ignored its neighbours, would fill most sites but leaves within a second, as the further step that uses that state up takes a second or no time. Where r²SCAN+rVV10 has a by-product leave within that second, its calculated exit is the further step, and gives no range. By our own criterion the inhibitor stays where a lone molecule takes the layer's form within 100 s at 100 Pa, and then can't return to the gas within a second. A form that loses an H to a metal, or an acidic one to a bare metallic nitride's N or a metal's adsorbed O (whose hop to the metal is assumed), stays instead unless it's over 0.2 eV uphill in free energy, with that H adsorbed or gone as H₂ at 0.1 Pa, and always where we lack the H's energy. The layer is then taken to be complete, unless heat removes one of its molecules, or takes one over the top of a scission on a metal (other than a β hydrogen's), within a second, which may only thin it, and the precursor then has no rate. Nor has it where a form that wouldn't last crosses such a top, or loses one of two fragments other than H, sooner than it returns to the gas. Otherwise, where no form stays the surface is taken to be clean, though a few molecules may still break there, and where only another form does, whose layer wasn't calculated, the precursor has no rate. A layer is full by our own cut-off on what a further molecule gains, and a missing molecule's site is as it was before the inhibitor came. Further bonds, cross-links and reactions of a molecule's leftover ligands are left out, and only a few sorts of loss were searched. A form that has given off a by-product is assumed not to return, though on a hydroxylated oxide it might, by taking a neighbouring OH's proton.", "the_inhibitor's_fate": {"TiN(100)": {"note": "These leave out a possible way of decomposing, which wasn't searched.", "r²SCAN+rVV10": ["stays", "stays", "stays"], "rev-vdW-DF2": ["stays", "stays", "stays"], "optB88-vdW": ["stays", "stays", "stays"]}, "SiO₂": {"r²SCAN+rVV10": ["reacts too slowly to stay", "reacts too slowly to stay", "reacts too slowly to stay"], "rev-vdW-DF2": ["reacts too slowly to stay", "reacts too slowly to stay", "reacts too slowly to stay"], "optB88-vdW": ["reacts too slowly to stay", "reacts too slowly to stay", "reacts too slowly to stay"], "HSE06-D3(BJ)": ["reacts too slowly to stay", "reacts too slowly to stay", "reacts too slowly to stay"], "ωB97M-V": ["reacts too slowly to stay", "reacts too slowly to stay", "reacts too slowly to stay"]}}, "log10_of_the_precursor's_uptake_on_TiN(100)_over_that_on_SiO₂": {"without the inhibitor": {"r²SCAN+rVV10": ["0.0 to 7.5", 6.9, 6.4], "rev-vdW-DF2": ["4.5 to 7.5", 6.8, "4.3 to 6.5"], "optB88-vdW": ["0.0 to 2.9", 3.2, 3.1], "spread": [4.6, 3.7, 3.4]}}, "at_250_C": {"the inhibitor": "By r²SCAN+rVV10, on TiN(100) the inhibitor stays, and on SiO₂ it reacts too slowly to stay. On TiN(100) the layer's form lasts only if the H that it loses is carried off. On TiN(100) the layer may decompose far sooner than calculated, by a scission that wasn't searched.", "without the inhibitor": "By r²SCAN+rVV10, on TiN(100) the precursor binds by 2.2 eV and stays, and is assumed to be taken up at every collision, which is an upper limit, as any barrier on its way in is left out. On TiN(100) its bound state already has a bond far longer than in the gas, and so is partly reacted. On SiO₂ the precursor is taken up by reacting (O–H* + MoCp₂H₂ → O–MoH(C₅H₅)₂* + H₂), at about 10^-3 s⁻¹. Its calculated uptake is at least tenfold faster on TiN(100) by all 3 methods. It's over 1 s⁻¹ on both by optB88-vdW."}}, "run_times": {"about": "Measured hours of all the calculations that this pair draws on, most of which other records share. A card is a GPU.", "programs": ["dft", "dft", "PET-MAD-S 1.6.0", "simple-dftd3 1.7"], "r²SCAN+rVV10": {"core_hours": 2102.7, "card_hours": 0.46}, "rev-vdW-DF2": {"core_hours": 162.29}, "optB88-vdW": {"core_hours": 204.03}, "HSE06-D3(BJ)": {"core_hours": 2.06, "card_hours": 0.15}, "ωB97M-V": {"core_hours": 3.47, "card_hours": 0.32}, "searches, and other runs": {"core_hours": 1042.19, "card_hours": 0.3}}}